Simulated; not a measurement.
{"formula": "Zr4AsN2S", "space_group": "P-6m2", "property": "plasma frequency and Fermi velocity", "method": {"name": "r²SCAN", "program": "The DFT code and BoltzTraP2 26.3.1", "known_error": "In our tests on 28 metals, its plasma frequencies missed the measured ones by 13% in the median and were mostly too high, most of all in the magnets Fe and FeSn, at 1.7 and 2.6 times the measured."}, "notes": ["BoltzTraP2 interpolated the bands from 160 irreducible k-points. The sums over the Fermi surface are at 300 K, without spin–orbit coupling. The plasma frequency is Drude's, unscreened. All electrons are taken to have one mean free path λ, which isn't calculated. Correlations that make electrons heavier are left out."], "values": {"plasma_frequency_eV": 4.3, "rms_fermi_velocity_1e5_m_per_s": 5.04, "resistivity_times_mean_free_path_1e-16_ohm_m2": 15.1, "lowest_plasma_frequency_eV": 3.35, "highest_plasma_frequency_eV": 4.71, "resistivity_times_mean_free_path_along_best_axis_1e-16_ohm_m2": 12.5, "resistivity_times_mean_free_path_along_worst_axis_1e-16_ohm_m2": 25.5}, "structure": {"cell": {"a": 3.43, "c": 12.097}, "sites": [["Zr", "2g", 0, 0, 0.3508], ["Zr", "2h", "1/3", "2/3", 0.1558], ["As", "1a", 0, 0, 0], ["N", "2i", "2/3", "1/3", 0.2538], ["S", "1d", "1/3", "2/3", 0.5]], "relaxed_in": "r²SCAN", "starting_structure": "a calculated one from the Open Quantum Materials Database"}, "ground_state": {"method": "r²SCAN", "program": "dft", "energy_above_hull_meV_per_atom": 98, "magnetic_order": "none"}, "notes_on_the_results": {"notes": ["The plasma frequency is 4.71 eV in the ab plane and 3.35 along c, with a root mean square of 4.30. On their own k-mesh, these sums have 0.43 states per eV and atom at the Fermi level.", "The resistivity times λ is 12.5 × 10⁻¹⁶ Ω m² in the ab plane and 25.5 along c, with a harmonic mean of 15.1."]}, "run_times": {"this_property": ["r²SCAN single point with band energies, 2 runs (8 atoms, 576 k-points): 11 s (bands at 72 k-points) and 14 s (bands at 160 k-points) on 4 vCPUs (AMD EPYC).", "r²SCAN single point with band energies (8 atoms, 576 k-points, bands at 320 k-points): 11 s on 16 vCPUs (AMD EPYC).", "BoltzTraP2, band interpolation and Boltzmann transport, 2 runs (8 atoms, 6 bands): 7 s (72 irreducible k-points) and 7 s (160 irreducible k-points) on 4 vCPUs (Intel Xeon).", "Together these used 5.5 vCPU-minutes."]}}